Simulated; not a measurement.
{"formula": "NaV2O5", "space_group": "Pmmn", "property": "dielectric response", "method": {"name": "r²SCAN+U (U = 1 eV on V) finite displacements for the vibrations and the Born charges, by forces and Berry phases, and HSE06 perturbation theory for the electronic permittivity, at 0 K, in its magnetic order and averaged over that order's domains", "program": "dft", "known_error": "In our tests of this method on magnetic insulators in which HSE06 gave a value, most of them with a U, the electronic permittivity was typically 5% from the measured one (12 crystals, whose mean errors reached 10%), and the static one typically 7% (15, many measured at room temperature, whose mean errors reached 21%)."}, "notes": ["Perturbation theory here doesn't take r²SCAN with spin, so the electronic permittivity is HSE06's, on the same structure.", "The indices and the reflectance, at normal incidence, hold well below the gap and above the vibrations, and the polarisability is by Clausius and Mossotti's relation. A single permittivity is a mean over directions, and the single index and the reflectance follow from the mean electronic permittivity. The principal indices are listed lowest first, and the birefringence is their spread.", "Tensors have x along a and y in the plane of a and b, and a Born tensor is that of the atom at its site's listed position, with a row for each direction of the field. An element's sites are numbered in the structure's order.", "The listed frequencies are harmonic, at Γ and transverse, with each degenerate set given once, and a negative one is imaginary. Stability away from Γ wasn't calculated.", "The remaining notes are on the crystal's structure and ground state.", "r²SCAN+U can choose the wrong magnetic order, or give one to a crystal that really has none.", "A U can give moments to a compound with one d electron that really has none, as it does the metal SrVO₃, and VO₂, whose ions really pair."], "caution": "Some of these results are doubtful; see the notes after them.", "structure": {"origin_choice": 2, "cell": {"a": 3.591, "b": 11.263, "c": 4.814}, "sites": [["Na", "2a", 0.25, 0.25, 0.1385], ["V", "4e", 0.25, 0.5989, 0.3915], ["O", "2b", 0.25, 0.75, 0.519], ["O", "4e", 0.25, 0.0721, 0.4863], ["O", "4e", 0.25, 0.6162, 0.0596]], "relaxed_in": "r²SCAN+U (U = 1 eV on V)", "starting_structure": "a measured one from the Crystallography Open Database"}, "values": {"static_permittivity": null, "electronic_permittivity": 19.3, "ionic_permittivity": null, "refractive_index": 4.4, "principal_refractive_indices": [1.814, 2.019, 7.114], "birefringence": 5.299, "reflectance_below_the_gap": 0.396, "electronic_polarisability_Å3_per_formula_unit": 20.0, "static_permittivity_tensor": null, "electronic_permittivity_tensor": [[4.07, 0, 0], [0, 50.6, 0], [0, 0, 3.29]], "born_charges_e": [{"site": "Na", "mean": 0.93, "tensor": [[1.08, 0, 0], [0, 0.32, 0], [0, 0, 1.39]]}, {"site": "V", "mean": 2.72, "tensor": [[4.37, 0, 0], [0, 0.74, -2.78], [0, 0.03, 3.04]]}, {"site": "O1", "mean": 1.82, "tensor": [[-0.89, 0, 0], [0, 7.38, 0], [0, 0, -1.04]]}, {"site": "O2", "mean": -3.01, "tensor": [[-3.77, 0, 0], [0, -4.43, -2.88], [0, -0.24, -0.84]]}, {"site": "O3", "mean": -1.07, "tensor": [[-0.69, 0, 0], [0, -0.16, -1.79], [0, 0.13, -2.37]]}], "infrared_active_frequencies_cm-1": [-213, 94, 160, 171, 172, 190, 225, 263, 298, 368, 388, 452, 513, 522, 574, 664, 961, 984], "permittivity_that_each_adds": null, "other_optical_frequencies_cm-1": [-87, 92, 96, 140, 146, 177, 182, 184, 191, 225, 244, 257, 267, 296, 308, 378, 396, 433, 452, 499, 550, 554, 555, 688, 693, 983, 1008], "highest_polar_longitudinal_frequency_cm-1": 1065}, "measured": ["The measured highest Raman-active phonon that isn't an LO mode is 970 cm⁻¹, at room temperature, by Raman scattering, on a single crystal (Popova et al., arXiv:cond-mat/9807369, 1998).", "The measured static permittivity is 10.2, along a, at 1.2 THz, at room temperature, by far-infrared interference fringes, on a single crystal (Smirnov et al., arXiv:cond-mat/9808165, 1998). In this crystal's measurements the axes have been renamed where needed, so that they should be the calculated cell's. The papers may name them otherwise.", "The measured static permittivity is 15, along b, at 1.2 THz, at room temperature, by far-infrared interference fringes, on a single crystal (Smirnov et al., arXiv:cond-mat/9808165, 1998). In this crystal's measurements the axes have been renamed where needed, so that they should be the calculated cell's. The papers may name them otherwise.", "The measured static permittivity is 7.5, along c, at 1.2 THz, at room temperature, by far-infrared interference fringes, on a single crystal (Smirnov et al., arXiv:cond-mat/9808165, 1998). In this crystal's measurements the axes have been renamed where needed, so that they should be the calculated cell's. The papers may name them otherwise.", "The measured electronic permittivity is 4.9, along a, at room temperature, by infrared reflectivity, on a single crystal (Popova et al., arXiv:cond-mat/9807369, 1998). In this crystal's measurements the axes have been renamed where needed, so that they should be the calculated cell's. The papers may name them otherwise.", "The measured electronic permittivity is 3.9, along c, at room temperature, by infrared reflectivity, on a single crystal (Popova et al., arXiv:cond-mat/9807369, 1998). In this crystal's measurements the axes have been renamed where needed, so that they should be the calculated cell's. The papers may name them otherwise.", "A measured frequency includes anharmonicity, which a harmonic one leaves out, and a mode that the measurement doesn't see can lie higher.", "A static permittivity can change greatly with temperature where a phonon is soft.", "Measured: electronic permittivity 7.7 (single crystal, along b, 300 K, oscillator fit to infrared reflectivity).", "Measured: electronic permittivity 4.9 (single crystal, along a, 300 K, oscillator fit to infrared reflectivity).", "Measured: electronic permittivity 3.9 (single crystal, along c, 300 K, oscillator fit to infrared reflectivity).", "Measured: highest zone-centre phonon 970 cm⁻¹ (alpha' high-temperature orthorhombic, single crystal, 300 K, polarized Raman scattering)."], "ground_state": {"method": "r²SCAN+U", "program": "dft", "energy_above_hull_meV_per_atom": 0, "magnetic_order": "antiferromagnetic"}, "notes_on_the_results": {"notes": ["For one entry of the Born tensor of the site O1, r²SCAN+U gives 7.38 e and HSE06 gives 61.46 e. So large a difference is rare in our runs, and either calculation's Born charges may be far off, as may any figure that rests on them.", "The static permittivity is too unsure to count as a result. A vibration at Γ is imaginary, at 213i cm⁻¹, so in r²SCAN+U the crystal would distort, unless zero-point motion or heat holds it. The ions' response holds only at a minimum. Moving the atoms along the vibration at 213i cm⁻¹ would lower the space group to Pmn2_1. From the electrons and the real vibrations alone, the static permittivity would be 9.09 along a, 69.9 along b and 5.99 along c, with a mean of 28.3. That leaves out a polar vibration that came out imaginary or at zero, so a real crystal's value may be far higher for a field along that vibration's dipole.", "The lowest optical vibration's kinetic energy is 78% O and 14% V, and the highest one's 74% O and 26% V.", "By site, the lowest vibration's kinetic energy is 53% O1, 18% O2 and 14% V.", "Where the gap without exact exchange is narrow or closed, as it is here, HSE06's electronic permittivity can be far off.", "Whether it has a gap depends on its magnetic state, since it is a metal in at least one other that was tried.", "The structure's symmetry forbids piezoelectricity.", "For comparison, the crystal was relaxed again and calculated wholly in PBEsol, with a U of 2.4 eV on V. Its volume there is 1.0% larger. Its gap on the k-mesh is then 0.88 eV. That gives a mean electronic permittivity of 8.27 and no firm static one, with the lowest vibration at 326i cm⁻¹. That relaxation, and any run in PBEsol with phonons or Berry phases, count in this record's times, but not in its values."]}, "run_times": {"this_property": ["r²SCAN+U finite-difference Γ-point phonons with their ground state (32 atoms, 60 k-points, spin-polarised): 12 min on 16 vCPUs (AMD EPYC).", "r²SCAN+U single point with Berry-phase polarisation, 27 runs (32 atoms, 144 k-points, spin-polarised): 27 s to 2.6 min each on 16 vCPUs, summing to 42 min.", "HSE06 single point (32 atoms, 18 k-points, spin-polarised): 38 s on 16 vCPUs (AMD EPYC).", "HSE06 DFPT permittivity and Born charges with their ground state (32 atoms, 18 k-points, further k-points of its own for the field's response, spin-polarised): 12 min on 32 vCPUs (AMD EPYC).", "PBEsol+U single point (32 atoms, 24 k-points, spin-polarised): 19 s on 4 vCPUs (AMD EPYC).", "PBEsol+U single point, 2 runs (32 atoms, spin-polarised): 14 s (108 k-points) and 16 s (96 k-points) on 16 vCPUs (AMD EPYC).", "PBEsol+U relaxation (32 atoms, 48 k-points, spin-polarised, 7 steps): 21 s on 16 vCPUs (AMD EPYC).", "PBEsol+U single point with band energies, 2 runs (32 atoms, 108 k-points, spin-polarised): 27 s (bands at 53 k-points) and 36 s (bands at 114 k-points) on 16 vCPUs (AMD EPYC).", "PBEsol+U DFPT Γ-point phonons, permittivity and Born charges with their ground state (32 atoms, 60 k-points, further k-points of its own for the field's response, spin-polarised): 8.3 min on 16 vCPUs (AMD EPYC).", "Together these used 24 vCPU-hours."]}}